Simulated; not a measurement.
{"formula": "La4AgSe2S", "space_group": "P2/m", "property": "relaxed structure and formation energy", "method": {"name": "r²SCAN+rVV10", "program": "dft"}, "notes": ["A learned potential took the relaxation's first steps, and DFT finished it. No distortion of lower symmetry was looked for, except any that an order of spins or orbitals brings, so the crystal may be unstable against one.", "The hull is built from a list of measured and predicted phases of these elements, in the same method. Most of those were relaxed by a learned potential and then loosely by DFT, which in a few left the potential's cell as it was.", "In our tests the cohesive energies of 22 transition metals missed by 0.4 eV per atom on average, and a compound carries its elements' errors in proportion.", "The states at the Fermi level are averaged over about 0.1 eV.", "A label such as La1 counts that element's sites, in the structure's order.", "Our list of phases has no other structure of this formula, so none was compared."], "values": {"formation_energy_eV_per_atom": -1.747, "energy_above_hull_meV_per_atom": 67, "cohesive_energy_eV_per_atom": 5.32, "band_gap_eV": 0.0, "states_at_fermi_level_per_eV_per_atom": 0.76, "unenhanced_sommerfeld_coefficient_mJ_per_K2_per_mol_of_atoms": 1.79, "density_g_per_cm3": 6.32, "volume_Å3_per_atom": 28.04, "magnetic_order": "none", "dimensions_of_bonding": 3, "is_polar": false, "nearest_neighbours_Å": {"La–S": 2.98, "La–Se": 3.0, "Ag–La": 3.06}, "neighbours": {"Ag": "6 La (4 at 3.06 and 2 at 3.11 Å) [octahedron]", "La1": "2 S at 2.98 Å, 3 Se (1 at 3.00 and 2 at 3.08 Å) and 1 Ag at 3.11 Å", "La2": "3 Se (2 at 3.00 and 1 at 3.10 Å), 1 S at 3.01 Å and 2 Ag at 3.06 Å [LaSe₃S, with angles of 90, 91 and 179°]", "Se1": "6 La (4 at 3.08 and 2 at 3.10 Å)", "Se2": "6 La at 3.00 Å", "S": "6 La (4 at 2.98 and 2 at 3.01 Å)"}, "lowest_mixture_of_other_formulas": [{"formula": "LaSe", "space_group": "Fm-3m", "share_of_atoms": 0.5, "formation_energy_eV_per_atom": -2.274, "structure_is_from": "the Materials Project"}, {"formula": "LaAg", "space_group": "Pm-3m", "share_of_atoms": 0.25, "formation_energy_eV_per_atom": -0.242, "structure_is_from": "the Materials Project"}, {"formula": "LaS", "space_group": "Fm-3m", "share_of_atoms": 0.25, "formation_energy_eV_per_atom": -2.466, "structure_is_from": "the Materials Project"}], "energy_above_that_mixture_meV_per_atom": 67}, "structure": {"cell": {"a": 7.482, "b": 4.268, "c": 7.463, "beta": 109.72}, "sites": [["Ag", "1a", 0, 0, 0], ["La", "2m", 0.2457, 0, 0.7367], ["La", "2n", 0.2508, 0.5, 0.2578], ["Se", "1e", 0.5, 0.5, 0], ["Se", "1g", 0.5, 0, 0.5], ["S", "1f", 0, 0.5, 0.5]], "relaxed_in": "r²SCAN+rVV10", "before_relaxation": {"source": "a calculated one from the Alexandria database", "space_group": "P2/m", "cell": {"a": 7.489, "b": 4.296, "c": 7.49, "beta": 109.53}, "sites": [["Ag", "1a", 0, 0, 0], ["La", "2m", 0.2457, 0, 0.7357], ["La", "2n", 0.2539, 0.5, 0.262], ["Se", "1e", 0.5, 0.5, 0], ["Se", "1g", 0.5, 0, 0.5], ["S", "1f", 0, 0.5, 0.5]]}}, "notes_on_the_results": {"notes": ["Through its 3 Se and 2 S, La1 shares edges with 8 La, and corners with 9 La (La–S/Se–La 91 to 180°). Through its 3 Se and 1 S, La2 shares edges with 5 La, and corners with 10 La (La–Se/S–La 91 to 180°). That count leaves out Ag.", "The formation energy is relative to fcc Ag, double hcp La, trigonal Se and orthorhombic S₈.", "No lower state came from starting with parallel or opposed spins. The first, coarse run had moments, which died in the relaxation."], "on_the_method": {"known_error": "On compounds with a large volume per atom in our tests, it missed measured formation enthalpies by 0.06 eV per atom and volumes by 1.7% on average. Its competing phases and elements may have used any of our builds. Put on one zero, their energies agreed within 0.13 meV per atom in nine of ten, but about one magnetic run in fifty ended in another state."}}, "run_times": {"relaxation_and_ground_state": ["The learned potential PET-MAD, first guess at the structure, which DFT may not use (8 atoms): 9 s on 4 vCPUs (AMD EPYC).", "r²SCAN+rVV10 single point, 2 runs (8 atoms): 14 s (128 k-points, light settings) and 16 s (48 k-points, spin-polarised) on 4 vCPUs (AMD EPYC).", "r²SCAN+rVV10 single point, 9 runs: from 9 s (8 atoms, 128 k-points, spin-polarised, light settings) to 59 s (16 atoms, 64 k-points, spin-polarised, light settings) on 16 vCPUs (AMD EPYC), summing to 3.7 min.", "r²SCAN+rVV10 relaxation, 2 runs (8 atoms, 168 k-points, spin-polarised, 6 steps): 38 to 41 s each on 16 vCPUs (AMD EPYC).", "r²SCAN+rVV10 single point with band energies (8 atoms, 224 k-points, bands at 311 k-points): 19 s on 16 vCPUs (AMD EPYC).", "Together these used 88 vCPU-minutes."]}}